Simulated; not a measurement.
{"formula": "Ac5Os2O12", "space_group": "C2/m", "property": "electric field gradients and quadrupole couplings", "method": {"name": "r²SCAN", "program": "dft", "known_error": "These runs use the DFT code's usual PAW data, as the ground state did."}, "notes": ["The gradients are for atoms at rest. Vzz is the tensor's principal value of largest size. A coupling is the size of eQVzz/h, for the isotope's tabulated quadrupole moment Q (Stone, IAEA, INDC(NDS)-0833, 2021). A site's number counts its element's sites in the structure's order.", "Spin–orbit coupling is left out, which can move the gradients at and beside Os. In our tests it moved some heavy elements' by next to nothing, and Bi's in Bi₂Se₃ by over half.", "The gradients are those of the magnetic state, whose order, uneven filling of the orbitals or slight distortion can give a site a gradient or an asymmetry that the structure's symmetry forbids. Where it makes a site's atoms differ, the largest is given. An NQR line leaves out the hyperfine field of that order, which would split it.", "The gradient at Os depends on how its open d shell is filled, which spin–orbit coupling, left out here, can change. In our tests on four salts of Fe with nearly degenerate d orbitals, the splittings were mostly 1.6 to 3 times too large.", "The remaining notes are on the crystal's structure and ground state.", "With spin–orbit coupling a gap in r²SCAN is usually too narrow, so it needn't be nearer the real one than the gap without.", "The magnetic orders were compared without spin–orbit coupling, which is strong on Os, and can change which is lowest.", "r²SCAN can choose the wrong magnetic order, or give one to a crystal that really has none."], "caution": "Some of these results are doubtful; see the notes after them.", "values": {"sites": {"Ac1": {"Vzz_1e21_V_per_m2": -64.6, "asymmetry": 0.06}, "Ac2": {"Vzz_1e21_V_per_m2": 19.2, "asymmetry": 0.84}, "Ac3": {"Vzz_1e21_V_per_m2": -14.4, "asymmetry": 0.92}, "Os": {"Vzz_1e21_V_per_m2": -42.7, "asymmetry": 0.81, "Vzz_axis": "towards a neighbouring O", "isotope": "189Os", "quadrupole_coupling_size_MHz": 887, "highest_NQR_line_MHz": 490}, "O1": {"Vzz_1e21_V_per_m2": -13.0, "asymmetry": 0.42, "isotope": "17O", "quadrupole_coupling_size_MHz": 8.02, "highest_NQR_line_MHz": 2.33}, "O2": {"Vzz_1e21_V_per_m2": 8.49, "asymmetry": 1.0, "isotope": "17O", "quadrupole_coupling_size_MHz": 5.26, "highest_NQR_line_MHz": 1.39}, "O3": {"Vzz_1e21_V_per_m2": 6.35, "asymmetry": 0.81, "isotope": "17O", "quadrupole_coupling_size_MHz": 3.93, "highest_NQR_line_MHz": 1.07}, "O4": {"Vzz_1e21_V_per_m2": -1.76, "asymmetry": 0.02, "isotope": "17O", "quadrupole_coupling_size_MHz": 1.09, "highest_NQR_line_MHz": 0.326}}}, "structure": {"cell": {"a": 13.536, "b": 5.893, "c": 8.228, "beta": 107.67}, "sites": [["Ac", "2a", 0, 0, 0], ["Ac", "4i", 0.3128, 0, 0.6644], ["Ac", "4i", 0.3121, 0, 0.1488], ["Os", "4h", 0, 0.2175, 0.5], ["O", "4i", 0.0011, 0, 0.6867], ["O", "4i", 0.5004, 0, 0.6515], ["O", "8j", 0.1535, 0.2414, 0.5748], ["O", "8j", 0.1561, 0.2504, 0.0792]], "relaxed_in": "r²SCAN", "starting_structure": "a calculated one from the Alexandria database"}, "ground_state": {"method": "r²SCAN", "program": "dft", "energy_above_hull_meV_per_atom": 71, "magnetic_order": "antiferromagnetic"}, "notes_on_the_results": {"notes": ["By Löwdin's projections in the DFT code, Os's d orbitals hold 5.92 electrons, and dxy + dx²−y² − (dxz + dyz)/2 − dz² is −0.26, with z along the axis of Vzz. These counts move charge from anions to cations, so they compare only between sites with like neighbours, and to about 0.03 electron. A positive imbalance makes Vzz more positive, but uneven p orbitals, which aren't counted, often outweigh it.", "We haven't compared a gradient at Ac1, Ac2, Ac3 and Os with measurement, so the known error doesn't cover it.", "Where the asymmetry is near 1, Vzz's sign and axis say little.", "The remaining notes are on the crystal's structure and ground state.", "The ground state's band edges weren't searched for again with spin–orbit coupling, so its gap with that may be too wide.", "Without a U, the gap in r²SCAN of a compound with moments on an open d shell can be several times too narrow."]}, "run_times": {"this_property": ["r²SCAN single point with electric field gradients (38 atoms, 120 k-points, spin-polarised): 3.9 min on 16 vCPUs (Intel Xeon).", "r²SCAN single point (38 atoms, 120 k-points, spin-polarised): 8.1 min on 16 vCPUs (Intel Xeon).", "Together these used 3.2 vCPU-hours."]}}